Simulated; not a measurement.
{"formula": "CaZrB4", "space_group": "P6/mmm", "property": "Bader charges", "method": {"name": "r²SCAN, with Bader's analysis of the density", "program": "our DFT code", "known_error": "In our tests on over 100 crystals, our DFT code's and VASP's mean charges of an element differed by 0.01 e in the median, and by about 0.3 e at most, in perchlorates, where our DFT code's match a calculation with all the electrons."}, "notes": ["A Bader charge is not an oxidation state: in a salt it's usually smaller, and in an alloy it also counts how the atoms share the space.", "Our own script averages the atoms' charges, and gives any maximum of the density on a bond between two like atoms of a non-metal or metalloid to those atoms.", "Electrons between the atoms, as in an electride, count as an atom's unless the density has a maximum there."], "structure": {"cell": {"a": 3.2, "c": 7.59}, "sites": [["Ca", "1a", 0, 0, 0], ["Zr", "1b", 0, 0, 0.5], ["B", "4h", "1/3", "2/3", 0.2711]], "relaxed_in": "r²SCAN", "starting_structure": "a calculated one from the Open Quantum Materials Database"}, "values": {"mean_charges_e": {"Ca": 1.29, "Zr": 1.74, "B": -0.76}, "mean_basin_volumes_Å3": {"Ca": 12.0, "Zr": 11.7, "B": 10.9}}, "ground_state": {"method": "r²SCAN", "program": "our DFT code", "energy_above_hull_meV_per_atom": 83, "magnetic_order": "none"}, "run_times": {"this_property": ["Our DFT code, r²SCAN single point with Bader charges (6 atoms, 1,792 k-points): 14 s on 4 vCPUs (Intel Xeon)."]}}